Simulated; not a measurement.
{"formula": "Li2ZrTeO6", "space_group": "R3", "property": "Pockels effect", "method": {"name": "r²SCAN perturbation theory for χ⁽²⁾, the Raman tensors, the Born charges and the vibrations at Γ, in a clamped cell at 0 K and at low optical frequency", "program": "The DFT code, with our own scripts for combining those by Veithen, Gonze and Ghosez's formula", "known_error": "In our tests on ten bulk crystals with gaps over 1.5 eV in r²SCAN, a main entry was typically 16% from the measured one and 0.6 to 1.3 times it, but three or four times off against films of AlN and GaN, and other entries were rougher."}, "notes": ["r is in Voigt's notation, with x along a and z along c. Symmetry gives the entries that aren't listed, and all change sign in the inverted crystal.", "Each largest value is over all polarisations of the light and directions of the field. The field's sense, which isn't given, is the one that makes r positive, and its parts' signs follow that.", "A field E changes the refractive index n by −n³rE/2.", "The values leave out spin–orbit coupling.", "The remaining notes are on the crystal's structure and ground state.", "The gap in r²SCAN is typically 20 to 30% too narrow, by our tests."], "caution": "The crystal's structure or ground state is in some doubt; see the notes after the results.", "structure": {"cell": {"a": 5.167, "c": 13.898}, "sites": [["Li", "3a", 0, 0, 0], ["Li", "3a", 0, 0, 0.5111], ["Zr", "3a", 0, 0, 0.7254], ["Te", "3a", 0, 0, 0.2211], ["O", "9b", 0.0359, 0.7083, 0.2951], ["O", "9b", 0.048, 0.3608, 0.8025]], "relaxed_in": "r²SCAN", "starting_structure": "a measured one from the Crystallography Open Database"}, "values": {"largest_r_pm_per_V": 4.64, "largest_n3r_pm_per_V": 38.2, "largest_n3r_over_the_permittivity_along_the_field_pm_per_V": 1.43, "of_the_largest_r": {"light_polarised": "along c", "field": "along c", "electrons_part_pm_per_V": 0.72, "ions_part_pm_per_V": 3.91, "clamped_permittivity_along_the_field": 26.7, "vibrations_that_give_most": [{"frequency_cm-1": 186, "part_pm_per_V": 2.51, "kinetic_energy": "41% on O, 37% on Li and 21% on Zr"}, {"frequency_cm-1": 337, "part_pm_per_V": 0.69, "kinetic_energy": "66% on O and 16% on Te"}, {"frequency_cm-1": 638, "part_pm_per_V": 0.62, "kinetic_energy": "94% on O"}]}, "r_pm_per_V": {"r33": 4.64, "r13": -2.56, "r22": -0.86, "r11": -0.44, "r41": -0.36, "r51": 0.08}, "electrons_parts_pm_per_V": {"r33": 0.72, "r13": -0.22, "r22": -0.39, "r11": -0.1, "r41": 0.0, "r51": -0.22}, "ions_parts_pm_per_V": {"r33": 3.91, "r13": -2.34, "r22": -0.47, "r11": -0.34, "r41": -0.36, "r51": 0.3}, "refractive_indices_for_light_polarised": {"across c": 1.979, "along c": 2.019}}, "ground_state": {"method": "r²SCAN", "program": "dft", "energy_above_hull_meV_per_atom": 0, "magnetic_order": "none"}, "notes_on_the_results": {"notes": ["The electrons' response keeps r²SCAN's own gap, which is about 4.2 eV on its k-mesh, though a mesh can miss the band edges. The cell is clamped, as above its acoustic resonances, so the part that a piezoelectric strain adds is left out.", "The product n³r is largest for about the same light and field as r.", "The ratio of n³r to the clamped permittivity along the field is largest for about the same light and field as r.", "The remaining notes are on the crystal's structure and ground state.", "The crystal's relaxation moved far from the starting structure."]}, "run_times": {"this_property": ["r²SCAN DFPT Raman tensors and χ⁽²⁾ with their ground state (10 atoms, 3×3×3 k-mesh, 4×4×4 k-mesh for the density and further k-points of its own for the field's response): 17 s on 16 vCPUs (AMD EPYC).", "r²SCAN DFPT Γ-point phonons, permittivity and Born charges with their ground state (10 atoms, 98 k-points, further k-points of its own for the field's response): 34 s on 4 vCPUs (Intel Xeon Platinum 8488C).", "Together these used 6.8 vCPU-minutes."]}}